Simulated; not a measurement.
{"property": "adsorption energy", "adsorbate": "TiCl4", "adsorbate_name": "titanium tetrachloride", "adsorbate_formula": "Cl4Ti", "surface": "bare tetragonal SrTiO₃(001), TiO₂-ended", "series": ["Adsorption of the compounds MCl4 on bare tetragonal SrTiO₃(001), TiO₂-ended, changing the central atom M", "Adsorption of TiCl4 on bare TiO₂ and SrTiO₃, changing the form and face"], "definition": "The energy of the slab with one adsorbate, less those of the relaxed clean slab and the free adsorbate, so that a negative one means binding. It has no zero-point, thermal or spin–orbit term.", "method": "Plane-wave PAW DFT, with a dipole correction and Gaussian smearing of 0.01 eV, extrapolated to none. r²SCAN+rVV10 relaxed the slabs at a cutoff of 570 eV with a shifted 2×2 mesh. rev-vdW-DF2, RPBE-D3, HSE06-D3 and ωB97M-V are self-consistent single points on those structures, at 510 eV (570 for ωB97M-V). D3 is the dftd3 library's, with zero damping for RPBE and Becke–Johnson damping for HSE06. The free adsorbate is in a box, at Γ. The DFT code's cutoffs are the middle of a smooth edge, and its single points have its search for lower electronic states. The slab's runs have no spin, and that with the adsorbate was tested for a magnetic state.", "slab": "The slab was cut from the bulk crystal, with 5 planes, of which the lowest 2 are held. Its back is bare and relaxed. Its cell has 24 Ti, 64 O and 16 Sr, and one adsorbate on one side, which is 0.83 per nm².", "search": "The learned potential PET-MAD with D3 and another learned potential proposed poses from 208 starts and 48 further moves. DFT took a few steps in 8 trials, and went on to relax 3. The search was for the whole molecule, and didn't look for its reactions, whose products may lie much lower. Starts were put in contact, so a barrier may lie between the gas and a structure here.", "known_errors": "Against 25 measured energies of small molecules on bare MgO, TiO₂ and ZnO, r²SCAN+rVV10 passed our check. It missed them by 0.12 eV on average (20% of their mean), always binding too strongly, and changes between like cases by 0.08 eV (23%). The other methods' errors in the energies were 9% in rev-vdW-DF2, 17% in RPBE-D3, 24% in HSE06-D3 and 19% in ωB97M-V. None of those adsorbates had Cl or Ti, so this case counts as unchecked. In 76 adsorptions of molecules on silicon and, less often, its oxide and nitride, mostly weak ones, the mean differences from our values corrected to CCSD(T) were 8% (0.05 eV) for r²SCAN+rVV10, 10% for rev-vdW-DF2, 12% for ωB97M-V, 15% for RPBE-D3 and 17% for HSE06-D3. In 70 random cases, two searches that were at least as thorough as this one differed by over 0.05 eV in five (by up to 1.2 eV, or about 50%), and in a sixth only one of them found a minimum with the molecule whole. So a lower structure is missed in a few per cent or more. In 25 cases, 1.3 to 2 times the area moved the energy by 0.02 eV on average (1%), and 0.19 at most. In 27 cases on nine crystalline faces, a slab half as thick again moved it by 0.01 eV on average (1%) and 0.08 at most, but on rutile TiO₂(110) the thickness moved it by up to 0.3 eV (12%).", "notes": ["This slab is the plain cut of the crystal's low-temperature form, and leaves out any reconstruction of the real face."], "doubts": ["Some of these results are doubtful; see the notes after them."], "adsorption_energy_eV": {"r²SCAN+rVV10": -3.19, "rev-vdW-DF2": -2.74, "RPBE-D3": -2.73, "HSE06-D3": -3.79, "ωB97M-V": -3.41}, "agreement": "The 5 functionals agree on the sign. They span 1.06 eV, or 33% of r²SCAN+rVV10's value.", "lower_product_from_another_start": {"about": "So in r²SCAN+rVV10 the whole adsorbate is at best metastable. The barrier to this wasn't calculated and may be high, and other products may lie lower.", "binding": "It is split into Ti (bonded to the surface's O and Sr) and 4 × Cl (bonded to the surface's Ti). Within the adsorbate 4 Ti–Cl bonds opened.", "energy_from_the_same_zero_eV": {"r²SCAN+rVV10": -4.47, "rev-vdW-DF2": -3.88, "RPBE-D3": -3.43, "HSE06-D3": -4.94, "ωB97M-V": -4.56}}, "in_r²SCAN+rVV10": {"geometry": {"about": "A bond here is a distance within 0.4 Å of the sum of two covalent radii, or 0.3 Å with H.", "binding": "Its Ti is bonded to 2 O of the surface; 3 of its Cl are each bonded to 1 Ti of the surface. Within the slab 3 Sr–O and 2 Ti–O bonds opened.", "bonds_to_the_surface": {"adsorbate Ti (which had bonds to 4 Cl) to surface O (which had bonds to 2 Sr and 2 Ti)": {"ang": [1.75, 1.95], "bond_index_ICOBI": [1.31, 0.68]}, "adsorbate Cl (which had bonds to 1 Ti) to surface Ti (which had bonds to 5 O)": {"ang": [2.34, 2.38, 2.39], "bond_index_ICOBI": [0.65, 0.58, 0.53]}}, "height_of_its_lowest_Ti_over_the_outermost_O_and_Ti_ang": 2.06, "its_most_changed_bonds_free_and_adsorbed_ang": {"Ti–Cl": [[2.172, 2.709], [2.172, 2.576], [2.172, 2.513], [2.172, 2.244]]}, "largest_move_in_the_slab_but_for_H_ang": {"O": 2.08}, "shortest_distance_to_its_periodic_images_ang": 5.97}, "parts_of_the_energy_eV": {"straining_the_slab": 5.1, "straining_the_adsorbate": 4.81, "between_its_periodic_images_without_the_slab": -0.01, "joining_the_two_in_those_shapes": -13.09}, "rVV10's_term_within_the_whole_eV": -0.49, "bader_charges_e": {"net_on_the_adsorbate's_atoms": -0.24, "at_its_closest_bonds_before_and_after": {"adsorbate Ti (which had bonds to 4 Cl)": [2.03, 2.19], "surface O (which had bonds to 2 Sr and 2 Ti)": [-1.25, -1.05], "adsorbate Cl (which had bonds to 1 Ti)": [-0.51, -0.64], "surface Ti (which had bonds to 5 O)": [2.29, 2.24]}}, "dipole_of_the_free_adsorbate_debye": 0.0, "shift_of_the_vacuum_level_on_adsorption_eV": 1.58, "vibrations": {"about": "Harmonic and unscaled. The slab is fixed but for atoms bonded to the adsorbate (unless 6.5 or more times as heavy as their partner), so some modes are partly the slab's. The zero-point change is with all of it fixed. The adsorbed list has only modes with over 12% of their kinetic energy on the adsorbate, so it may lack the Ti–O stretching against the surface, in which mostly the slab's lighter atom moves. Modes against the surface are rough, and those under 100 cm⁻¹ aren't listed.", "free_per_cm": [505, 502, 502, 384, 133, 133, 133, 113, 113], "adsorbed_per_cm": [772, 535, 417, 376, 359, 335, 329, 294, 252, 228, 221, 215, 186, 179, 161, 146, 131, 128, 104], "change_of_zero_point_energy_on_adsorption_eV": 0.04}, "other_relaxed_structures": [{"binding": "Its Ti is bonded to 1 O of the surface; 2 of its Cl are each bonded to 1 Ti of the surface.", "closest_bonds": ["adsorbate Ti (which had bonds to 4 Cl) to surface O (which had bonds to 2 Sr and 2 Ti), 1.76 Å", "adsorbate Cl (which had bonds to 1 Ti) to surface Ti (which had bonds to 5 O), 2.46 Å"], "energy_from_the_same_zero_eV": -2.69}], "structure": {"about": "In Å, from the slab's nearest atom, with z along the outward normal.", "cell_ang": [[11.005, 0.0, 0.0], [0.0, 11.005, 0.0], [0.0, 0.0, 29.0]], "adsorbate": ["Ti -1.69 0.15 0.41", "Cl -1.81 2.63 0.78", "Cl -1.92 -2.41 0.61", "Cl -4.38 -0.11 0.58", "Cl -1.69 0.11 2.65"], "nearest_atoms_of_the_slab": ["O 0.00 0.00 0.00", "O -2.23 0.82 -1.34", "Ti -5.05 -0.46 -1.64", "Ti -2.24 -3.08 -1.65", "Ti -2.09 2.67 -1.60", "O -0.67 -1.71 -1.99", "O -3.49 -1.74 -1.91", "O -0.60 3.69 -1.86", "O -6.13 1.05 -1.76", "O -3.51 3.74 -1.77", "Ti 0.75 -0.58 -1.64", "O -0.67 -4.55 -1.73", "O -6.27 -1.72 -1.79", "O -3.42 -4.48 -1.68", "Sr -2.11 -0.39 -3.59", "Sr -4.91 2.40 -3.61", "Sr 0.68 2.41 -3.67"]}}, "orbital_levels_from_the_vacuum_eV": {"about": "A thin slab's edges differ from a thick crystal's, and may be those of either face. An empty level within 1.2 eV of the vacuum is left out.", "r²SCAN+rVV10": {"clean_slab_over_the_whole_zone": {"highest_filled": -5.5, "lowest_empty": -3.78}, "free_adsorbate": {"highest_filled": -8.6, "lowest_empty": -4.53}, "clean_slab_on_the_mesh": {"highest_filled": -5.65, "lowest_empty": -3.76}, "with_the_adsorbate_on_the_mesh": {"highest_filled": -7.24, "lowest_empty": -5.38, "shares_of_those_on_the_adsorbate": [0.0, 0.01]}}, "HSE06": {"clean_slab_over_the_whole_zone": {"highest_filled": -6.16, "lowest_empty": -3.3}, "free_adsorbate": {"highest_filled": -9.23, "lowest_empty": -4.11}, "clean_slab_on_the_mesh": {"highest_filled": -6.31, "lowest_empty": -3.28}, "with_the_adsorbate_on_the_mesh": {"highest_filled": -7.99, "lowest_empty": -4.96, "shares_of_those_on_the_adsorbate": [0.0, 0.01]}}}, "notes_on_the_results": {"doubts": ["It counts as whole, but has 2 Ti–Cl bonds stretched by over 18%, and so has gone part of the way to a reaction."]}, "runs_below": "They are those on the slab with its adsorbate, and any that ran out of memory. The references' had like inputs, and are left out with their warnings. The first steps were stopped after six on purpose, which the DFT code can call a failure.", "run_times": ["relaxations with a learned potential, and not DFT (109 atoms): 32 s on one shared H100.", "search for poses with the learned potential PET-MAD-S 1.6.0 and D3 (109 atoms): 912 s on 16 vCPUs (Intel Xeon).", "r²SCAN+rVV10 first steps from several poses in the DFT code, 2 runs (109 atoms): 659 to 808 s each on 8 vCPUs (AMD EPYC).", "r²SCAN+rVV10 relaxation, 3 runs (109 atoms): 85 to 201 s each on 8 vCPUs (AMD EPYC).", "r²SCAN+rVV10 forces at displaced structures, for vibrations, in the DFT code (109 atoms): 2,756 s on 8 vCPUs (AMD EPYC).", "r²SCAN+rVV10 single point, 3 runs (109 atoms): 333 to 788 s each on 16 vCPUs (Intel Xeon).", "rev-vdW-DF2 and RPBE single points, 2 runs (109 atoms): 91 to 98 s each on 8 vCPUs (AMD EPYC).", "HSE06 single point, 2 runs (109 atoms): 969 to 1,546 s each on 16 vCPUs (Intel Xeon).", "ωB97M-V single point, 2 runs (109 atoms): 5,356 to 5,977 s each on 16 vCPUs (Intel Xeon).", "run in the DFT code that needed more memory, 2 runs: 543 to 764 s each on 8 vCPUs (AMD EPYC)."]}